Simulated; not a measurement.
{"material": "amorphous Al₀.₉Ta₀.₁O₁.₁₆N₀.₂₉ on monolayer WS₂", "family": "amorphous insulators on monolayer channels", "design": {"channel": "WS2", "host": "Al", "guest": "Ta", "share": 0.1, "nitrogen": 0.2}, "what": "one cell of amorphous Al₀.₉Ta₀.₁O₁.₁₆N₀.₂₉", "formula": "Al45Ta5N14O59", "method": "Quenched from the melt with the learned potential PET-MAD, which also gave the vibrations, and relaxed with its cell in r²SCAN (our DFT code). The gap with vibrations is from one snapshot, so its difference from the gap at rest is noisy. A gap is at Γ. It passes over one filled level for every 20 anions, and up to as many empty ones that are spread over fewer than ten atoms. Our DFT code is version 0.2.0, and VASP is version 6.6.1, in our patched build r10. PET-MAD gives forces in two ways, as the gradient of its energy and by a quicker direct prediction, which needn't agree with it. This cell was quenched with the gradient, and the glasses in the method's own check against measurements with the direct forces. The optical permittivity is from r²SCAN in VASP.", "check_against_measurements": {"summary": "This method failed its check, against 20 barriers for holes by photoemission on MoS₂ and WS₂ of one or more layers. A change of insulator was 1.31 eV off (root mean square), where 0.5 was allowed and predicting no change gives 1.28. The values were 1.0 eV off, and the worst, one each of TiO₂ and ZnO, 2.5 eV. Three changes of channel on silica were 0.95 eV off, against 0.57. Six conduction edges by internal photoemission were from 0.4 eV too low to 1.4 eV too high. These figures are from before hydrogen was tethered to the anions in the melt. The channel's gap, which the barrier for electrons subtracts, is unchecked, as are the density, the permittivity and the bonds.", "properties": {}}, "caveats": ["By our own rule, a cell is partly crystallised if its cations' strongest Bragg peak is over half a perfect crystal's. Glassy ones have 0.15 to 0.4 of it, and some lie between.", "The hybrid's gaps of these glasses can miss those of real films by about 2 eV either way. Silica's is 9.9 eV against a measured 8.9 (Afanas'ev and Stesmans, 2000)."], "quench_ps": 14.1, "partly_crystallised": false, "density_g_cm3": 3.803, "optical_permittivity_zz": 3.234, "gap_ev": {"r2scan": 4.027, "hse06": 4.93, "dielectric_dependent_pbe0": 6.201, "dielectric_dependent_pbe0_with_vibrations": 5.995}, "cations": {"Al": {"anions_around": 4.4, "median_bond_angstrom": 1.82}, "Ta": {"anions_around": 5.0, "median_bond_angstrom": 1.966}}, "largest_force_left_ev_angstrom": 0.029, "structure_from_learned_potential": {"lattice_angstrom": [[11.169, 0.0, 0.0], [0.0, 11.169, 0.0], [0.0, 0.0, 11.169]], "sites_fractional": [["O", 0.5719, 0.0724, 0.6025], ["Ta", 0.154, 0.9892, 0.0587], ["O", 0.7667, 0.5332, 0.5763], ["Al", 0.4291, 0.2786, 0.9175], ["Al", 0.2645, 0.5253, 0.4303], ["Al", 0.0489, 0.8535, 0.4419], ["Al", 0.8849, 0.2798, 0.5007], ["O", 0.1222, 0.5455, 0.3541], ["N", 0.3672, 0.2553, 0.2823], ["O", 0.9774, 0.3977, 0.5689], ["Al", 0.78, 0.6203, 0.3117], ["Al", 0.6931, 0.2777, 0.3253], ["Al", 0.7836, 0.126, 0.0791], ["Al", 0.8666, 0.5593, 0.0666], ["O", 0.1673, 0.2487, 0.6958], ["O", 0.1023, 0.781, 0.317], ["Al", 0.4177, 0.6785, 0.5561], ["O", 0.4782, 0.2613, 0.061], ["Al", 0.8739, 0.4629, 0.6747], ["O", 0.3442, 0.5597, 0.2826], ["O", 0.6115, 0.6323, 0.2946], ["Al", 0.8345, 0.047, 0.3568], ["Al", 0.5117, 0.5062, 0.3319], ["Ta", 0.9996, 0.4727, 0.2673], ["Al", 0.6272, 0.9598, 0.161], ["Al", 0.1488, 0.5225, 0.0144], ["Al", 0.6334, 0.3208, 0.7831], ["Ta", 0.0207, 0.2943, 0.0086], ["O", 0.7679, 0.4271, 0.7917], ["O", 0.9532, 0.8356, 0.8264], ["O", 0.8402, 0.0359, 0.7075], ["O", 0.2809, 0.6808, 0.4626], ["Al", 0.2486, 0.7223, 0.9907], ["O", 0.3058, 0.7793, 0.8548], ["O", 0.8437, 0.47, 0.3378], ["N", 0.3939, 0.8262, 0.6251], ["O", 0.1097, 0.4178, 0.8976], ["Al", 0.2157, 0.3474, 0.8074], ["O", 0.4677, 0.622, 0.711], ["O", 0.4833, 0.0328, 0.188], ["N", 0.5503, 0.426, 0.9053], ["O", 0.8731, 0.2549, 0.0714], ["Al", 0.5023, 0.1934, 0.2025], ["Al", 0.5711, 0.0327, 0.438], ["Al", 0.0873, 0.0697, 0.4938], ["Al", 0.4495, 0.1445, 0.6713], ["O", 0.9824, 0.2357, 0.8545], ["Al", 0.6304, 0.808, 0.9511], ["O", 0.5023, 0.4583, 0.1777], ["O", 0.1494, 0.0298, 0.8974], ["O", 0.1088, 0.1742, 0.0942], ["O", 0.5705, 0.725, 0.5284], ["O", 0.6455, 0.0609, 0.0314], ["O", 0.5551, 0.3984, 0.6567], ["Al", 0.4263, 0.5345, 0.8479], ["O", 0.5845, 0.166, 0.3522], ["Al", 0.6675, 0.4079, 0.5494], ["Al", 0.9527, 0.9188, 0.6894], ["Al", 0.3987, 0.4049, 0.606], ["O", 0.0737, 0.0171, 0.6648], ["O", 0.1727, 0.6677, 0.1422], ["O", 0.2695, 0.8713, 0.058], ["N", 0.5107, 0.1953, 0.8087], ["O", 0.2209, 0.3895, 0.1368], ["O", 0.3356, 0.4353, 0.7539], ["Al", 0.7063, 0.5337, 0.8969], ["O", 0.743, 0.7799, 0.6479], ["O", 0.2344, 0.0473, 0.2168], ["O", 0.6336, 0.6742, 0.8576], ["N", 0.0002, 0.4606, 0.088], ["O", 0.1035, 0.659, 0.9304], ["O", 0.6622, 0.2705, 0.1708], ["Al", 0.8536, 0.6844, 0.5835], ["O", 0.6059, 0.8793, 0.3259], ["N", 0.3245, 0.5647, 0.9897], ["O", 0.9971, 0.1863, 0.5402], ["Al", 0.9032, 0.8952, 0.9717], ["Al", 0.5965, 0.3866, 0.071], ["O", 0.9692, 0.8084, 0.5718], ["O", 0.9789, 0.9914, 0.396], ["Al", 0.0312, 0.7496, 0.1777], ["O", 0.9432, 0.6071, 0.6985], ["O", 0.1777, 0.9335, 0.4841], ["N", 0.7499, 0.2687, 0.5893], ["O", 0.6223, 0.4046, 0.3952], ["Ta", 0.2024, 0.2279, 0.25], ["Al", 0.976, 0.6756, 0.8388], ["Al", 0.3653, 0.9685, 0.2732], ["O", 0.2361, 0.4149, 0.5358], ["Al", 0.731, 0.0994, 0.6029], ["Al", 0.2467, 0.7033, 0.2955], ["Al", 0.3561, 0.1824, 0.4307], ["Al", 0.1776, 0.0974, 0.7564], ["N", 0.7343, 0.99, 0.4744], ["O", 0.7232, 0.4916, 0.0543], ["N", 0.0217, 0.8857, 0.0858], ["Al", 0.119, 0.3019, 0.5517], ["Al", 0.8673, 0.1343, 0.8304], ["O", 0.8063, 0.7215, 0.4293], ["N", 0.1895, 0.1882, 0.4278], ["Al", 0.3195, 0.9472, 0.5476], ["N", 0.4032, 0.0213, 0.4271], ["N", 0.3228, 0.0398, 0.6976], ["O", 0.8587, 0.609, 0.9197], ["O", 0.432, 0.5158, 0.485], ["O", 0.5666, 0.8159, 0.1023], ["Al", 0.6029, 0.0774, 0.8796], ["Al", 0.5302, 0.7635, 0.2474], ["O", 0.3741, 0.8045, 0.2702], ["O", 0.405, 0.2507, 0.563], ["O", 0.7232, 0.1898, 0.8454], ["Al", 0.3505, 0.4827, 0.1363], ["O", 0.8321, 0.2116, 0.3629], ["O", 0.2787, 0.2462, 0.9044], ["Al", 0.6916, 0.8242, 0.4798], ["Al", 0.604, 0.7142, 0.6967], ["Ta", 0.3934, 0.8935, 0.7767], ["O", 0.0481, 0.3159, 0.2916], ["N", 0.9019, 0.6479, 0.1999], ["O", 0.7705, 0.8321, 0.007], ["O", 0.7735, 0.0289, 0.2092], ["O", 0.8755, 0.0492, 0.9629], ["N", 0.556, 0.9157, 0.8447]]}, "structure_after_r2scan": {"lattice_angstrom": [[11.155, -0.374, -0.017], [-0.374, 11.39, 0.34], [-0.017, 0.34, 11.223]], "sites_fractional": [["O", 0.5685, 0.0811, 0.6151], ["Ta", 0.154, 0.9875, 0.0506], ["O", 0.7803, 0.5385, 0.5766], ["Al", 0.4452, 0.2757, 0.9333], ["Al", 0.2759, 0.5193, 0.4479], ["Al", 0.0378, 0.8594, 0.4351], ["Al", 0.9032, 0.301, 0.474], ["O", 0.1658, 0.5505, 0.3423], ["N", 0.3706, 0.2479, 0.2629], ["O", 0.9743, 0.3929, 0.6165], ["Al", 0.7757, 0.6479, 0.3007], ["Al", 0.6963, 0.2798, 0.3614], ["Al", 0.7863, 0.0899, 0.0631], ["Al", 0.8693, 0.548, 0.0719], ["O", 0.1726, 0.2396, 0.7223], ["O", 0.095, 0.7746, 0.3276], ["Al", 0.424, 0.7042, 0.5734], ["O", 0.5202, 0.241, 0.0606], ["Al", 0.8784, 0.4761, 0.6902], ["O", 0.3882, 0.6139, 0.2502], ["O", 0.6181, 0.633, 0.2805], ["Al", 0.8262, 0.0526, 0.3483], ["Al", 0.5245, 0.5007, 0.3193], ["Ta", 0.0441, 0.4581, 0.2539], ["Al", 0.6141, 0.9463, 0.1637], ["Al", 0.1537, 0.5126, 0.0015], ["Al", 0.6267, 0.3236, 0.7895], ["Ta", 0.0023, 0.2849, 0.0089], ["O", 0.7619, 0.4303, 0.7961], ["O", 0.9522, 0.8359, 0.8288], ["O", 0.8303, 0.0376, 0.696], ["O", 0.3107, 0.6675, 0.4699], ["Al", 0.2407, 0.7279, 0.9866], ["O", 0.2705, 0.7825, 0.8371], ["O", 0.9244, 0.4294, 0.3718], ["N", 0.3802, 0.839, 0.6231], ["O", 0.1175, 0.4052, 0.8982], ["Al", 0.2315, 0.3359, 0.8299], ["O", 0.4714, 0.6368, 0.7151], ["O", 0.4985, 0.0378, 0.2059], ["N", 0.5487, 0.4236, 0.9062], ["O", 0.8499, 0.2323, 0.0621], ["Al", 0.5175, 0.1965, 0.214], ["Al", 0.5579, 0.0443, 0.4591], ["Al", 0.0775, 0.0754, 0.4923], ["Al", 0.4424, 0.1453, 0.6763], ["O", 0.9667, 0.241, 0.8527], ["Al", 0.622, 0.7998, 0.9604], ["O", 0.4933, 0.4535, 0.1703], ["O", 0.1329, 0.0402, 0.8932], ["O", 0.095, 0.1679, 0.0901], ["O", 0.577, 0.7537, 0.5477], ["O", 0.6415, 0.037, 0.0181], ["O", 0.5624, 0.3916, 0.6501], ["Al", 0.4312, 0.5358, 0.8461], ["O", 0.5611, 0.1849, 0.383], ["Al", 0.6802, 0.4151, 0.5459], ["Al", 0.9201, 0.9075, 0.6835], ["Al", 0.4026, 0.3926, 0.604], ["O", 0.0502, 0.0214, 0.655], ["O", 0.1769, 0.69, 0.1447], ["O", 0.2695, 0.8826, 0.028], ["N", 0.4994, 0.1891, 0.8171], ["O", 0.2128, 0.4493, 0.1418], ["O", 0.3474, 0.4265, 0.7534], ["Al", 0.7019, 0.5327, 0.902], ["O", 0.7644, 0.7844, 0.6756], ["O", 0.2392, 0.0328, 0.2026], ["O", 0.6279, 0.6705, 0.8726], ["N", 0.9907, 0.4448, 0.0815], ["O", 0.0969, 0.6498, 0.9376], ["O", 0.6568, 0.2918, 0.2097], ["Al", 0.8464, 0.6912, 0.5867], ["O", 0.6019, 0.8523, 0.3071], ["N", 0.3301, 0.583, 0.9732], ["O", 0.0209, 0.2145, 0.5209], ["Al", 0.9, 0.8836, 0.9695], ["Al", 0.6005, 0.3818, 0.0858], ["O", 0.9601, 0.8128, 0.567], ["O", 0.9673, 0.9971, 0.3944], ["Al", 0.0344, 0.7458, 0.1831], ["O", 0.9463, 0.6187, 0.7048], ["O", 0.162, 0.9363, 0.4888], ["N", 0.7515, 0.2724, 0.5433], ["O", 0.647, 0.4276, 0.3916], ["Ta", 0.208, 0.1996, 0.2484], ["Al", 0.9748, 0.6802, 0.8427], ["Al", 0.367, 0.9726, 0.2786], ["O", 0.2306, 0.4103, 0.5538], ["Al", 0.729, 0.1101, 0.5945], ["Al", 0.2463, 0.7021, 0.297], ["Al", 0.372, 0.1845, 0.4207], ["Al", 0.1638, 0.0822, 0.7462], ["N", 0.7145, 0.9963, 0.4665], ["O", 0.722, 0.4867, 0.0586], ["N", 0.0194, 0.8798, 0.0845], ["Al", 0.1049, 0.3194, 0.603], ["Al", 0.8621, 0.13, 0.8176], ["O", 0.7949, 0.7343, 0.4255], ["N", 0.2033, 0.1553, 0.41], ["Al", 0.3023, 0.954, 0.5477], ["N", 0.3989, 0.0205, 0.4306], ["N", 0.3112, 0.0357, 0.6976], ["O", 0.8557, 0.6088, 0.9249], ["O", 0.4276, 0.4744, 0.4534], ["O", 0.5413, 0.8124, 0.0961], ["Al", 0.5984, 0.0677, 0.8677], ["Al", 0.4998, 0.7428, 0.2396], ["O", 0.3612, 0.8205, 0.2751], ["O", 0.3954, 0.2444, 0.5628], ["O", 0.7178, 0.1821, 0.8164], ["Al", 0.3589, 0.5192, 0.126], ["O", 0.8367, 0.206, 0.3524], ["O", 0.2943, 0.2657, 0.95], ["Al", 0.6771, 0.8348, 0.4471], ["Al", 0.6109, 0.7496, 0.7205], ["Ta", 0.3815, 0.8907, 0.7737], ["O", 0.0759, 0.3039, 0.2759], ["N", 0.9061, 0.6312, 0.2053], ["O", 0.7639, 0.823, 0.0178], ["O", 0.7667, 0.0156, 0.205], ["O", 0.8711, 0.0343, 0.9464], ["N", 0.5569, 0.8948, 0.8292]]}, "run_times": ["r²SCAN and HSE06 on the channel in our DFT code, 2 runs (3 to 12 atoms): 22 to 28 s each on 16 vCPUs (AMD EPYC, Intel Xeon).", "melt and quench of the film with PET-MAD, 16 runs (152 atoms): 901 to 2,633 s each on 4 vCPUs (AMD EPYC, Intel Xeon).", "relaxation of the sheet on the film with PET-MAD and D3, 16 runs (188 atoms): 543 to 1,011 s each on 4 vCPUs (AMD EPYC).", "r²SCAN+rVV10 relaxation of the stack in our DFT code, 16 runs (188 atoms): 51 to 199 s each on 16 vCPUs (AMD EPYC, Intel Xeon).", "melt, quench and vibrations of the glass with PET-MAD, on its energy's gradient, 6 runs (123 atoms): 2,535 to 4,511 s each on 4 vCPUs (Intel Xeon).", "r²SCAN relaxation of the glass in our DFT code, 6 runs (123 atoms): 158 to 336 s each on 16 vCPUs (AMD EPYC, Intel Xeon).", "levels of the glass in our DFT code, once with HSE06 and twice with dielectric-dependent PBE0, 6 runs (123 atoms): 156 to 333 s each on 16 vCPUs (AMD EPYC, Intel Xeon)."]}